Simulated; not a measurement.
{"formula": "Ba3Zr2O6", "space_group": "I4/mmm", "property": "relaxed structure and formation energy", "method": {"name": "r²SCAN", "program": "dft", "known_error": "On oxides and halides in our tests, it missed measured formation enthalpies by 0.07 eV per atom and volumes by 1% on average. Its competing phases and elements may have used any of our builds. Put on one zero, their energies agreed within 0.13 meV per atom in nine of ten, but about one magnetic run in fifty ended in another state."}, "notes": ["A learned potential took the relaxation's first steps, and DFT finished it. No distortion of lower symmetry was looked for, except any that an order of spins or orbitals brings, so the crystal may be unstable against one.", "The hull is built from a list of measured and predicted phases of these elements, in the same method. Most of those were relaxed by a learned potential and then loosely by DFT, which in a few left the potential's cell as it was.", "In our tests the cohesive energies of 22 transition metals missed by 0.4 eV per atom on average, and a compound carries its elements' errors in proportion.", "The states at the Fermi level are averaged over about 0.1 eV.", "A label such as Ba1 counts that element's sites, in the structure's order.", "The formation energy is relative to bcc Ba, ω-Zr (lower in r²SCAN than its usual form) and O₂ molecules.", "Our list of phases has no other structure of this formula, so none was compared."], "caution": "Some of these results are doubtful; see the notes after them.", "structure": {"cell": {"a": 4.203, "c": 21.798}, "sites": [["Ba", "2a", 0, 0, 0], ["Ba", "4e", 0, 0, 0.185], ["Zr", "4e", 0, 0, 0.402], ["O", "4e", 0, 0, 0.3066], ["O", "8g", 0, 0.5, 0.0953]], "relaxed_in": "r²SCAN", "before_relaxation": {"source": "a calculated one from the Alexandria database", "space_group": "I4/mmm", "cell": {"a": 4.254, "c": 22.012}, "sites": [["Ba", "2a", 0, 0, 0], ["Ba", "4e", 0, 0, 0.1845], ["Zr", "4e", 0, 0, 0.4019], ["O", "4e", 0, 0, 0.3063], ["O", "8g", 0, 0.5, 0.095]]}}, "values": {"formation_energy_eV_per_atom": -3.167, "energy_above_hull_meV_per_atom": 102, "cohesive_energy_eV_per_atom": 6.31, "band_gap_eV": 0.0, "states_at_fermi_level_per_eV_per_atom": 0.1, "unenhanced_sommerfeld_coefficient_mJ_per_K2_per_mol_of_atoms": 0.24, "density_g_per_cm3": 5.96, "volume_Å3_per_atom": 17.5, "magnetic_order": "none", "dimensions_of_bonding": 3, "is_polar": false, "nearest_neighbours_Å": {"Zr–O": 2.08, "Ba–O": 2.65}, "neighbours": {"Ba1": "8 O at 2.96 Å [distorted BaO₈ cube]", "Ba2": "9 O (1 at 2.65, 4 at 2.87 and 4 at 2.98 Å)", "Zr": "5 O (1 at 2.08 and 4 at 2.10 Å) [ZrO₅ square pyramid]", "O1": "1 Zr at 2.08 Å and 5 Ba (1 at 2.65 and 4 at 2.98 Å)", "O2": "2 Zr at 2.10 Å (177° apart) and 4 Ba (2 at 2.87 and 2 at 2.96 Å)"}, "shortest_distances_of_other_pairs_Å": {"Ba–Zr": 3.53}, "lowest_mixture_of_other_formulas": [{"formula": "BaZrO3", "space_group": "Pm-3m", "share_of_atoms": 0.909, "formation_energy_eV_per_atom": -3.596, "structure_is_from": "the Materials Project"}, {"formula": "Ba", "share_of_atoms": 0.091}], "energy_above_that_mixture_meV_per_atom": 102}, "notes_on_the_results": {"notes": ["Through its 8 O, Ba1 shares faces with 2 Ba, edges with 4 Ba and 8 Zr, and corners with 8 Ba. Through its 9 O, Ba2 shares faces with 5 Ba and 4 Zr, edges with 4 Ba, and corners with 8 Ba and 1 Zr. Through its 5 O, Zr shares faces with 4 Ba, edges with 4 Ba, and corners with 1 Ba and 4 Zr (Zr–O–Zr 177°).", "No lower state came from starting with parallel or opposed spins.", "It has no gap, as the valence and conduction bands overlap, by at least 0.33 eV.", "Its bands, in r²SCAN, touch or overlap only slightly, and that functional can close a real gap."]}, "run_times": {"relaxation_and_ground_state": ["The learned potential PET-MAD, first guess at the structure, which DFT may not use (11 atoms): 9 s on 4 vCPUs (Intel Xeon).", "r²SCAN single point, 12 runs: from 4 s (11 atoms, 100 k-points, light settings) to 18 s (22 atoms, 100 k-points, spin-polarised, light settings) on 4 vCPUs, summing to 2.1 min.", "r²SCAN relaxation (11 atoms, 243 k-points, 7 steps): 10 s on 4 vCPUs (AMD EPYC 9R45).", "r²SCAN single point with band energies, 4 runs (11 atoms, 256 k-points): from 8 s (bands at 10 k-points) to 34 s (bands at 388 k-points) on 4 vCPUs, summing to 87 s.", "Together these used 16 vCPU-minutes."]}}